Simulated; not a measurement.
{"formula": "Y2Co3Ru", "space_group": "P6_3/mmc", "property": "optical response and colour of a metal", "method": {"name": "r²SCAN", "program": "dft", "known_error": "In our tests on 21 metals, its reflectance near 633 nm missed the measured one by 4 percentage points in the median, but by 19 to 28 in copper, TiN and AuAl₂, and in an earlier test by 38 in VN."}, "notes": ["The spectrum is that of independent particles, without local fields or spin–orbit coupling. The free electrons' damping isn't calculated, but taken as 0.1 eV. The transitions between bands are smeared by 0.1 eV, and their lifetimes, which would smooth peaks and dips, are left out.", "A reflectance is a flat surface's at normal incidence, and the colour is that of its mirror reflection in daylight. They and ε are means over polarisations. The film is free-standing and has that mean ε, and the sunlight is AM1.5G. The sphere is far smaller than the wavelength, and a value for a range is a mean over photon energy. The dip is the lowest clear local minimum from 390 to 750 nm, and its place is only rough.", "These are the figures of the magnetic order that is given, and can change much with that order. The plasma energy and colour can be far off if the moments are false.", "The lowest plasmon is taken as the first energy at which ε₁ rises through zero with an ε₂ under 2, or under 5 if that zero is sharp. The strongest peak of energy loss can lie far higher. Over 8 eV ε₁ often grazes zero, so the plasmon can be many eV wide, and another zero could have counted. Its energy hasn't been tested against measurement.", "The remaining notes are on the crystal's structure and ground state.", "r²SCAN puts the magnetic metals Cr, Fe and Co too low in energy beside many of their compounds, so one that has been made can seem unstable, most of all where that element is among its competing phases.", "r²SCAN can give a metal moments that are too large, or that the real one lacks, and can choose the wrong order."], "caution": "The crystal's structure or ground state is in some doubt; see the notes after the results.", "structure": {"cell": {"a": 4.969, "c": 9.021}, "sites": [["Y", "4f", "1/3", "2/3", 0.0696], ["Co", "6h", 0.8315, 0.663, 0.25], ["Ru", "2a", 0, 0, 0]], "relaxed_in": "r²SCAN", "starting_structure": "a calculated one from the Alexandria database"}, "values": {"unscreened_plasma_energy_of_free_electrons_eV": 2.54, "least_unscreened_plasma_energy_over_polarisations_eV": 2.13, "polarisation_of_plasmon_and_onset": "across c", "lowest_plasmon_eV": 10.06, "interband_onset_eV": null, "reflectance_percent": {"450 nm": 60, "550 nm": 57, "633 nm": 58, "650 nm": 58}, "permittivity_at_633_nm": {"ε1": 2.4, "ε2": 26}, "dip_in_reflectance": {"wavelength_nm": 520, "reflectance_percent": 56}, "interband_ε2": {"0.5 eV": 70, "0.75 eV": 61, "1 eV": 40, "1.25 eV": 31, "1.5 eV": 33, "2 eV": 26, "3 eV": 18, "5 eV": 6.8}, "colour_CIELAB": {"L*": 80, "a*": 2, "b*": -3, "C*": 3}, "sunlight_absorbed_by_an_opaque_piece_percent": 40, "daylight_through_a_10_nm_film_percent": 17, "width_of_hyperbolic_range_eV": 0.0, "absorption_of_a_small_sphere_in_water_um2_per_um3": {"400 to 700 nm": 11, "700 to 1350 nm": 4.3}, "mean_interband_ε2_from_800_to_2500_nm": 45}, "ground_state": {"method": "r²SCAN", "program": "dft", "energy_above_hull_meV_per_atom": 47, "magnetic_order": "antiferromagnetic"}, "notes_on_the_results": {"notes": ["The free electrons' plasma energy is 2.54 eV (2.7 across c and 2.1 along c). The plasmon is given for light polarised across c, where the crystal conducts best. That polarisation's ε₁ first rises through zero at 0.48 eV, but with an ε₂ of 61 that is too damped to count as a plasmon. The lowest zero that is sharp, or has little loss, is the plasmon at 10.06 eV.", "For light polarised across c, the ε₂ of the transitions between bands is already over 1 at 0.3 eV, the lowest energy that is looked at, so no onset is given. A clear window, in which it stays under 1 just above the plasmon, is looked for only where the plasmon lies under 5 eV.", "At 633 nm, by axis, ε is 7.7 + 27i across c and −8.2 + 25i along c. Depending on the polarisation, it reflects 55% across c and 64% along c, a contrast of 9 points.", "The absorption of a small sphere of it in water has no strong, clear peak between 0.5 and 5 eV, but rises to 76 μm² per μm³ by 5 eV. The sphere's plasmon needs ε₁ near −3.5 and a small ε₂.", "From 1.64 eV to 2.63 eV, ε₁ is negative for one polarisation and positive for another, and that is the widest of several such stretches. But to count as hyperbolic it has to be larger in size than ε₂ in both, and no such range is 0.05 eV wide. Within that stretch it comes nearest at 1.91 eV, where ε is 7.8 + 26i across c and −8.4 + 28i along c.", "The remaining notes are on the crystal's structure and ground state.", "Another structure of this formula, one from Alexandria in space group R-3m, lies 25 meV per atom below the crystal."]}, "run_times": {"this_property": ["r²SCAN single point with independent-particle optics (12 atoms, 600 k-points, 209 bands, k·p interpolation between the k-points, spin-polarised): 1.7 min on 16 vCPUs (AMD EPYC)."]}}